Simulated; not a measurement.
{"formula": "K3ScSi2O7", "space_group": "P6_3/mmc", "property": "phonon spectrum", "method": {"name": "harmonic phonons by finite displacements in r²SCAN", "program": "The DFT code for the forces and phonopy 4.13 for the interpolation, with our own scripts for the force constants and sums", "known_error": "In our tests of r²SCAN on insulators without moments, the highest optical frequency at Γ, without any longitudinal shift, was typically 1.3% from the measured one (91 crystals) and the entropy at 298 K 1.2% (62), with nine in ten within about 6 and 4%, but one soft polar mode was 30% too low."}, "notes": ["The force constants are from frozen waves at 4 distinct wavevectors, on a superlattice that is at least 11 Å across.", "The LO–TO splitting is from Born charges and ε∞ found by perturbation theory with r²SCAN.", "The optical frequencies at Γ are without the shift of the longitudinal modes.", "The sums over the modes are given whether or not the crystal survives to each temperature, and leave out anharmonicity and thermal expansion.", "An instability between the calculated wavevectors could be missed, as could a weak one to a uniform strain.", "The Debye temperature is that of a Debye spectrum with the same mean frequency, and can lie far from the usual one, which rests on the sound waves.", "The dispersion's lines are in the reciprocal axes of the conventional cell, and run from Γ up to the wave that doubles the primitive cell. A point with * is interpolated, which is least sure for the lowest branches, and can make a real mode imaginary. At ζ = 0 the longitudinal modes have their shift for that direction.", "The remaining notes are on the crystal's structure and ground state.", "The gap in r²SCAN is typically 20 to 30% too narrow, by our tests."], "caution": "Some of these results are doubtful; see the notes after them.", "structure": {"cell": {"a": 5.617, "c": 13.713}, "sites": [["K", "2b", 0, 0, 0.25], ["K", "4f", "1/3", "2/3", 0.5914], ["Sc", "2a", 0, 0, 0], ["Si", "4f", "1/3", "2/3", 0.1292], ["O", "2c", "1/3", "2/3", 0.25], ["O", "12k", 0.175, 0.35, 0.0922]], "relaxed_in": "r²SCAN", "starting_structure": "a measured one from the Crystallography Open Database"}, "values": {"has_imaginary_modes": null, "highest_frequency_cm-1": 1091, "optical_frequencies_at_gamma_cm-1": [22, 22, 72, 72, 102, 102, 113, 113, 124, 133, 133, 135, 138, 140, 143, 144, 146, 146, 158, 158, 184, 184, 184, 186, 186, 188, 188, 194, 196, 197, 197, 197, 233, 260, 284, 284, 294, 294, 327, 327, 347, 349, 349, 358, 358, 381, 386, 386, 456, 458, 488, 488, 492, 492, 509, 509, 516, 516, 518, 638, 644, 872, 918, 918, 919, 919, 919, 919, 920, 920, 943, 962, 974, 1033, 1090], "highest_longitudinal_frequency_at_gamma_cm-1": 1091, "frequencies_at_zone_boundary_cm-1": {"A": [46, 46, 46, 46, 62, 62, 62, 62, 99, 99, 132, 132, 137, 137, 137, 137, 143, 143, 147, 147, 147, 147, 153, 153, 187, 187, 187, 187, 191, 191, 191, 191, 196, 196, 220, 220, 290, 290, 290, 290, 319, 319, 334, 334, 334, 334, 376, 376, 376, 376, 434, 434, 489, 489, 489, 489, 513, 513, 513, 513, 524, 524, 641, 641, 918, 918, 918, 918, 920, 920, 920, 920, 934, 934, 969, 969, 1091, 1091], "M": [53, 55, 88, 106, 107, 110, 114, 119, 135, 135, 140, 140, 141, 142, 142, 142, 151, 152, 156, 159, 161, 173, 175, 180, 186, 186, 189, 198, 213, 222, 224, 226, 253, 258, 258, 258, 258, 261, 282, 284, 287, 291, 305, 317, 341, 344, 347, 356, 361, 374, 403, 413, 465, 478, 481, 499, 506, 509, 523, 527, 536, 545, 632, 642, 861, 867, 918, 919, 920, 920, 936, 941, 944, 948, 1023, 1037, 1050, 1059], "L": [71, 71, 90, 90, 119, 119, 126, 126, 127, 127, 131, 131, 137, 137, 141, 141, 152, 152, 166, 166, 167, 167, 172, 172, 176, 176, 196, 196, 217, 217, 231, 231, 256, 256, 258, 258, 260, 260, 281, 281, 282, 282, 317, 317, 334, 334, 365, 365, 372, 372, 395, 395, 482, 482, 486, 486, 509, 509, 518, 518, 545, 545, 636, 636, 864, 864, 918, 918, 920, 920, 939, 939, 945, 945, 1030, 1030, 1055, 1055]}, "dispersion_cm-1": {"(ζ, 0, 0)": {"ζ = 0": [0, 0, 0, 22, 22, 72, 72, 102, 107, 113, 113, 124, 133, 133, 135, 138, 140, 143, 144, 146, 146, 158, 165, 184, 184, 185, 186, 186, 188, 194, 196, 197, 197, 197, 200, 233, 260, 284, 284, 294, 327, 327, 344, 347, 349, 349, 358, 381, 386, 386, 415, 456, 458, 488, 488, 492, 492, 509, 509, 516, 518, 519, 638, 644, 872, 918, 918, 919, 919, 919, 919, 920, 943, 962, 974, 1033, 1038, 1090], "ζ = 1/4*": [41, 66, 68, 76, 97, 103, 105, 117, 119, 127, 128, 133, 136, 140, 140, 143, 144, 145, 149, 152, 157, 170, 177, 180, 180, 182, 186, 191, 197, 200, 205, 206, 212, 222, 222, 229, 248, 287, 294, 296, 304, 316, 328, 347, 352, 353, 357, 360, 374, 381, 395, 420, 458, 480, 491, 498, 501, 504, 521, 523, 526, 539, 630, 644, 868, 876, 917, 918, 920, 921, 927, 929, 955, 959, 1002, 1031, 1051, 1070], "ζ = 1/2": [53, 55, 88, 106, 107, 110, 114, 119, 135, 135, 140, 140, 141, 142, 142, 142, 151, 152, 156, 159, 161, 173, 175, 180, 186, 186, 189, 198, 213, 222, 224, 226, 253, 258, 258, 258, 258, 261, 282, 284, 287, 291, 305, 317, 341, 344, 347, 356, 361, 374, 403, 413, 465, 478, 481, 499, 506, 509, 523, 527, 536, 545, 632, 642, 861, 867, 918, 919, 920, 920, 936, 941, 944, 948, 1023, 1037, 1050, 1059]}, "(ζ, ζ, 0)": {"ζ = 0": [0, 0, 0, 22, 22, 72, 72, 102, 107, 113, 113, 124, 133, 133, 135, 138, 140, 143, 144, 146, 146, 158, 165, 184, 184, 185, 186, 186, 188, 194, 196, 197, 197, 197, 200, 233, 260, 284, 284, 294, 327, 327, 344, 347, 349, 349, 358, 381, 386, 386, 415, 456, 458, 488, 488, 492, 492, 509, 509, 516, 518, 519, 638, 644, 872, 918, 918, 919, 919, 919, 919, 920, 943, 962, 974, 1033, 1038, 1090], "ζ = 1/3*": [54, 70, 70, 112, 112, 112, 112, 131, 131, 136, 143, 146, 146, 147, 147, 149, 158, 158, 158, 162, 179, 188, 188, 189, 199, 199, 206, 207, 212, 212, 228, 228, 230, 230, 237, 237, 238, 262, 285, 285, 297, 297, 328, 335, 335, 337, 337, 362, 367, 382, 382, 393, 465, 465, 489, 491, 518, 524, 524, 524, 539, 539, 636, 636, 862, 862, 925, 925, 925, 925, 933, 937, 945, 945, 1032, 1032, 1042, 1053], "ζ = 1/2": [53, 55, 88, 106, 107, 110, 114, 119, 135, 135, 140, 140, 141, 142, 142, 142, 151, 152, 156, 159, 161, 173, 175, 180, 186, 186, 189, 198, 213, 222, 224, 226, 253, 258, 258, 258, 258, 261, 282, 284, 287, 291, 305, 317, 341, 344, 347, 356, 361, 374, 403, 413, 465, 478, 481, 499, 506, 509, 523, 527, 536, 545, 632, 642, 861, 867, 918, 919, 920, 920, 936, 941, 944, 948, 1023, 1037, 1050, 1059]}, "(0, 0, ζ)": {"ζ = 0": [0, 0, 0, 22, 22, 72, 72, 102, 102, 113, 113, 124, 133, 133, 135, 138, 141, 143, 144, 146, 146, 158, 158, 184, 184, 185, 186, 186, 188, 188, 196, 197, 197, 197, 218, 233, 260, 284, 284, 294, 294, 327, 327, 349, 349, 358, 358, 381, 386, 386, 389, 456, 488, 488, 492, 492, 509, 509, 516, 516, 518, 528, 638, 644, 918, 918, 919, 919, 919, 919, 920, 920, 927, 943, 962, 974, 1090, 1091], "ζ = 1/4*": [24, 24, 36, 36, 52, 65, 65, 85, 85, 124, 125, 125, 130, 136, 138, 138, 143, 144, 144, 144, 145, 155, 155, 171, 186, 186, 186, 186, 188, 188, 195, 195, 196, 197, 219, 224, 284, 286, 286, 293, 293, 329, 329, 341, 341, 353, 366, 366, 384, 384, 412, 450, 488, 488, 491, 491, 511, 511, 515, 515, 520, 527, 639, 643, 918, 918, 919, 919, 919, 919, 920, 920, 929, 940, 965, 973, 1090, 1091], "ζ = 1/2": [46, 46, 46, 46, 62, 62, 62, 62, 99, 99, 132, 132, 137, 137, 137, 137, 143, 143, 147, 147, 147, 147, 153, 153, 187, 187, 187, 187, 191, 191, 191, 191, 196, 196, 220, 220, 290, 290, 290, 290, 319, 319, 334, 334, 334, 334, 376, 376, 376, 376, 434, 434, 489, 489, 489, 489, 513, 513, 513, 513, 524, 524, 641, 641, 918, 918, 918, 918, 920, 920, 920, 920, 934, 934, 969, 969, 1091, 1091]}}, "density_of_states": {"bin_width_cm-1": 100, "percent_of_modes": [6, 31, 16, 13, 6, 7, 3, 0, 3, 11, 5]}, "mean_frequency_cm-1": 393, "mean_frequency_by_element_cm-1": {"K": 146, "Sc": 284, "Si": 596, "O": 456}, "debye_temperature_of_the_mean_frequency_K": 754, "widest_gap_cm-1": 216, "branch_groups": [{"branches": 62, "range_cm-1": [0, 546], "kinetic_energy_percent": {"O": 51, "K": 29, "Si": 10}}, {"branches": 2, "range_cm-1": [629, 645], "kinetic_energy_percent": {"Si": 66, "O": 32}}, {"branches": 14, "range_cm-1": [861, 1091], "kinetic_energy_percent": {"O": 69, "Si": 30}}], "zero_point_energy_meV_per_atom": 73.1, "vibrational_free_energy_meV_per_atom": {"50 K": 73, "100 K": 71, "200 K": 61, "298 K": 44, "600 K": -45, "1000 K": -216}, "vibrational_entropy_J_per_K_mol_atoms": {"50 K": 1.3, "100 K": 5.4, "200 K": 13.7, "298 K": 20.4, "600 K": 34.8, "1000 K": 46.8}, "isochoric_heat_capacity_J_per_K_mol_atoms": {"50 K": 3.3, "100 K": 8.8, "200 K": 15.1, "298 K": 18.4, "600 K": 22.5, "1000 K": 24.0}, "isochoric_specific_heat_at_298_K_J_per_g_K": 0.722, "mean_on_site_force_constant_N_per_m": {"K": 55, "Sc": 247, "Si": 736, "O": 282}, "rms_displacement_along_one_axis_at_298_K_Å": null, "rms_displacement_along_one_axis_at_0_K_Å": null, "rms_displacement_by_axis_at_298_K_Å": null}, "ground_state": {"method": "r²SCAN", "program": "dft", "energy_above_hull_meV_per_atom": 0, "magnetic_order": "none"}, "notes_on_the_results": {"notes": ["The zone's boundary is listed only where a wave doubles the cell. The softest mode there has 42% of its kinetic energy on K, 30% on O, 14% on Si and 14% on Sc, and moves the atoms mostly perpendicular to c. K moves furthest.", "A mode at Γ or on the zone's boundary is too soft, beside the calculation's noise, to be sure of its frequency or that it's real, so the displacements are unsettled and may be far off, and the sums at 50 to 200 K are less sure than the rest."]}, "run_times": {"this_property": ["r²SCAN single point (26 atoms, 32 k-points): 15 s on 4 vCPUs (AMD EPYC).", "r²SCAN single point, 46 runs: from 10 s (26 atoms, 32 k-points) to 22 s (52 atoms, 16 k-points) on 16 vCPUs (AMD EPYC), summing to 12 min.", "r²SCAN DFPT permittivity and Born charges with their ground state (26 atoms, 32 k-points, further k-points of its own for the field's response): 21 s on 16 vCPUs (AMD EPYC).", "phonopy, phonon spectrum and thermal properties from given force constants (26 atoms): 6 s on 4 vCPUs (AMD EPYC).", "phonopy, phonon density of states from given force constants (26 atoms): 3 s on 4 vCPUs (AMD EPYC).", "phonopy, phonon dispersion from given force constants (26 atoms): 2 s on 4 vCPUs (AMD EPYC).", "Together these used 3.2 vCPU-hours."]}}